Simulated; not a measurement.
{"formula": "Cu3TaTeSe2S", "space_group": "Cm", "property": "Seebeck coefficient against doping and temperature", "of": {"carriers": "holes"}, "method": {"name": "Boltzmann equation at a constant relaxation time, on HSE06's bands with spin–orbit coupling, as our own script fitted them to its levels and r²SCAN's", "program": "The DFT code and BoltzTraP2 26.3.1", "known_error": "In our only tests with gaps over 1 eV in r²SCAN, on three oxides and TiCoSb, whose gaps reach 2.2 eV, it fell short of all 14 measured coefficients, typically by a third."}, "notes": ["BoltzTraP2 interpolated the bands from 508 k-points that symmetry leaves distinct, and misses further points near the edges by about 2 meV.", "Each mass is that of one parabolic band with as many holes and the same conductivity or Seebeck coefficient.", "The values without an axis are for grains of all orientations side by side. In so low a symmetry the axes are the conductivity's principal ones, which are found anew at each doping and temperature.", "While one sign of carrier conducts, the coefficient depends on how the relaxation time changes with energy, and not on its length. The second set of values has scattering in proportion to the density of states, which in doped crystals missed measurements by more, nearly always falling short, and sometimes had the wrong sign.", "Doping only moves the Fermi level in the static crystal's bands, which is crude at 10²¹ per cm³. Phonon drag and polarons are left out, and whether the crystal can be so doped or so heated isn't calculated.", "The remaining notes are on the crystal's structure and ground state.", "r²SCAN puts Cu's and Ag's filled d levels too high, so such a compound's gap is typically 0.6 to 1.1 eV too narrow, and can close."], "structure": {"cell": {"a": 8.033, "b": 8.074, "c": 5.712, "beta": 92.48}, "sites": [["Cu", "2a", 0, 0, 0], ["Cu", "4b", 0.2443, 0.2432, 0.4933], ["Ta", "2a", 0.992, 0, 0.4983], ["Te", "2a", 0.7204, 0, 0.2189], ["Se", "4b", 0.4995, 0.2533, 0.7441], ["S", "2a", 0.2235, 0, 0.2729]], "relaxed_in": "r²SCAN", "starting_structure": "a calculated one from the Materials Project"}, "values": {"net_doping_per_cm3": [1e+18, 1e+19, 1e+20, 1e+21], "seebeck_coefficient_microvolt_per_K": {"300 K": [411, 220, 78, 46], "600 K": [520, 326, 162, 87], "900 K": [609, 413, 236, 120]}, "seebeck_coefficient_with_scattering_by_density_of_states_microvolt_per_K": {"300 K": [356, 169, 27, 0], "600 K": [443, 247, 74, 3], "900 K": [504, 307, 124, 12]}, "seebeck_coefficient_by_axis_microvolt_per_K": {"best conducting": {"300 K": [412, 221, 79, 48], "600 K": [520, 325, 161, 90], "900 K": [605, 410, 233, 125]}, "second": {"300 K": [410, 218, 73, 48], "600 K": [515, 321, 158, 91], "900 K": [606, 411, 235, 125]}, "third": {"300 K": [412, 222, 82, 41], "600 K": [526, 332, 168, 78], "900 K": [616, 420, 240, 108]}}, "conductivity_over_relaxation_time_1e18_per_ohm_m_s": {"300 K": [0.049, 0.49, 4.1, 27], "600 K": [0.042, 0.42, 3.7, 26], "900 K": [0.035, 0.35, 3.2, 23]}, "conductivity_over_relaxation_time_by_axis_1e18_per_ohm_m_s": {"best conducting": {"300 K": [0.057, 0.56, 4.8, 32], "600 K": [0.049, 0.48, 4.3, 31], "900 K": [0.04, 0.4, 3.7, 28]}, "second": {"300 K": [0.049, 0.48, 3.9, 25], "600 K": [0.041, 0.4, 3.5, 24], "900 K": [0.033, 0.33, 3.0, 22]}, "third": {"300 K": [0.042, 0.42, 3.6, 24], "600 K": [0.037, 0.37, 3.3, 23], "900 K": [0.032, 0.32, 3.0, 20]}}, "fermi_level_below_the_valence_band_top_eV": {"300 K": [-0.06, 0.01, 0.13, 0.37], "600 K": [-0.18, -0.06, 0.1, 0.35], "900 K": [-0.34, -0.16, 0.04, 0.31]}, "conductivity_mass_in_electron_masses": {"300 K": [0.57, 0.58, 0.69, 1.0], "600 K": [0.67, 0.68, 0.76, 1.1], "900 K": [0.8, 0.81, 0.88, 1.2]}, "seebeck_mass_in_electron_masses": {"300 K": [0.53, 0.53, 0.58, 1.5], "600 K": [0.61, 0.62, 0.74, 1.5], "900 K": [0.82, 0.83, 0.93, 1.5]}, "highest_power_factor_over_relaxation_time_1e10_W_per_m_K2_s": {"300 K": 5.7, "600 K": 19, "900 K": 34}, "doping_at_that_power_factor_per_cm3": {"300 K": 1e+21, "600 K": 1e+21, "900 K": 1e+21}, "seebeck_coefficient_at_that_power_factor_microvolt_per_K": {"300 K": 46, "600 K": 87, "900 K": 120}, "with_a_coefficient_of_at_least_100_microvolt_per_K": {"highest_power_factor_over_relaxation_time_1e10_W_per_m_K2_s": {"300 K": 2.8, "600 K": 17}, "doping_at_that_power_factor_per_cm3": {"300 K": 3e+19, "600 K": 6e+20}, "seebeck_coefficient_at_that_power_factor_microvolt_per_K": {"300 K": 139, "600 K": 101}}, "gap_of_these_bands_eV": 2.11}, "ground_state": {"method": "r²SCAN", "program": "dft", "energy_above_hull_meV_per_atom": 0, "magnetic_order": "none"}, "notes_on_the_results": {"notes": ["The bands are r²SCAN's, corrected by a fit to HSE06's own levels at 40 k-points. Near the edges the fit misses a point that is left out of it by about 6 meV, on average.", "The bands have a gap of 2.11 eV, against a gap of 1.53 eV in r²SCAN with spin–orbit coupling.", "Within 0.3 eV of their top, the valence bands have maxima at the zone-boundary point k = (1, 0, −0.5) (one valley) and at the zone-boundary point k = (1, 0, −0.5) (one valley, 0.20 eV lower). Here k is in the reciprocal axes of the conventional cell. Valleys with a barrier of under 15 meV between them count as one.", "The highest power factor is sought among the dopings of 10¹⁷ to 10²¹ per cm³ that give the coefficient the carriers' own sign, and leave the Fermi level within 0.5 eV of the gap. At 300, 600 and 900 K it is still rising at one of those limits. At 300 and 600 K its coefficient is under 100 μV/K in size, so the carriers' own conduction of heat would leave a poor thermoelectric."]}, "run_times": {"this_property": ["r²SCAN+SOC single point with band energies, 8 runs (8 atoms, 48 k-points): from 14 s (bands at 10 k-points) to 45 s (bands at 101 k-points) on 16 vCPUs, summing to 3.6 min.", "Gaussian-process model of a hybrid's correction to the bands, 3 runs: 3 to 5 s each on 4 vCPUs, summing to 12 s.", "HSE06+SOC single point with band energies, 2 runs (8 atoms, 3×3×3 k-mesh, light settings): 2.0 min (bands at 12 k-points) and 2.4 min (bands at 18 k-points) on 16 vCPUs (AMD EPYC).", "BoltzTraP2, band interpolation and Boltzmann transport (8 atoms, 18 bands, 508 irreducible k-points): 9 s on 4 vCPUs (Intel Xeon).", "BoltzTraP2, band interpolation and search for valleys (8 atoms, 18 bands, 508 irreducible k-points): 4 s on 4 vCPUs (Intel Xeon).", "Together these used 2.1 vCPU-hours."]}}